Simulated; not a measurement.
{"formula": "Bi2Ta3S6", "space_group": "P6_3/mcm", "property": "plasma frequency and Fermi velocity", "method": {"name": "r²SCAN", "program": "The DFT code and BoltzTraP2 26.3.1", "known_error": "In our tests on 28 metals, its plasma frequencies missed the measured ones by 13% in the median and were mostly too high, most of all in the magnets Fe and FeSn, at 1.7 and 2.6 times the measured."}, "notes": ["The sums over the Fermi surface are at 300 K, without spin–orbit coupling. The plasma frequency is Drude's, unscreened. All electrons are taken to have one mean free path λ, which isn't calculated. Correlations that make electrons heavier are left out."], "caution": "Some of these results are doubtful; see the notes after them.", "structure": {"cell": {"a": 5.749, "c": 17.434}, "sites": [["Bi", "4d", "1/3", "2/3", 0], ["Ta", "6g", 0.3264, 0, 0.25], ["S", "4e", 0, 0, 0.1587], ["S", "8h", "1/3", "2/3", 0.1622]], "relaxed_in": "r²SCAN", "starting_structure": "a calculated one from the Materials Project"}, "values": {"plasma_frequency_eV": 2.48, "rms_fermi_velocity_1e5_m_per_s": 4.28, "resistivity_times_mean_free_path_1e-16_ohm_m2": 35.8, "lowest_plasma_frequency_eV": 2.35, "highest_plasma_frequency_eV": 2.54, "resistivity_times_mean_free_path_along_best_axis_1e-16_ohm_m2": 30.3, "resistivity_times_mean_free_path_along_worst_axis_1e-16_ohm_m2": 56.7}, "ground_state": {"method": "r²SCAN", "program": "dft", "energy_above_hull_meV_per_atom": 0, "magnetic_order": "none"}, "notes_on_the_results": {"notes": ["The plasma frequency is 2.54 eV in the ab plane and 2.35 along c, with a root mean square of 2.48.", "The resistivity times λ is 30.3 × 10⁻¹⁶ Ω m² in the ab plane and 56.7 along c, with a harmonic mean of 35.8.", "These figures aren't quite converged: between the two densest k-meshes that were used, the lowest, the middle and the highest plasma frequency differ by 0.32, 0.00 and 0.00 eV, and their root mean square by 4%.", "A check of the slopes at some points suggests that the interpolation makes the plasma frequency about 3% too low."]}, "run_times": {"this_property": ["r²SCAN single point with band energies, 30 runs (22 atoms, 147 k-points): from 11 s (bands at 20 k-points) to 1.9 min (bands at 1,094 k-points) on 16 vCPUs, summing to 35 min.", "BoltzTraP2, band interpolation and Boltzmann transport, 6 runs (22 atoms): from 3 s (6 bands, 20 irreducible k-points) to 20 s (8 bands, 1,600 irreducible k-points) on 4 vCPUs (AMD EPYC), summing to 40 s.", "BoltzTraP2, band interpolation and Boltzmann transport, 2 runs (22 atoms, 8 bands): 2.2 min (4,620 irreducible k-points) and 16 min (12,032 irreducible k-points) on 32 vCPUs.", "Together these used 19 vCPU-hours."]}}